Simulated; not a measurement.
{"series": "Y on B's site in BP, at each charge, as a scatterer of heat", "what_changes": "the charge", "about": "These values are gathered from the members' own records, and the series may have further members that aren't given here. A pair of members is compared in the methods that have both. The methods disagree on it if two put it in opposite orders, each by more than any stated margin, and it's otherwise too close to tell if one is within that margin. Signs are counted likewise. A percentage is null where the mean size is within the margin. Agreement between methods doesn't show that they're right.", "quantities": [{"quantity": "the thermal resistivity that 1e20 defects per cm³ add at 300 K, in m K/kW", "methods_and_checks": ["Each value is from VASP's force constants in that method, our T-matrix for one defect, and phono3py's Boltzmann equation, with our own sum over the three lowest branches. HSE06 and PBEsol take part of their force constants from r²SCAN, so the three aren't independent. Scattering by free carriers is left out, and for dopants that give them the measured added resistivity is typically four times r²SCAN's. For other impurities r²SCAN's is typically off by a factor of 1.6, either way. Both missed our pass mark of 1.5. Defects nearly always lower the conductivity, so the tally of signs says little here."], "members": [{"member": "a charge of +2", "note": "It's rough in r²SCAN, for a reason that its own record gives. In r²SCAN the guest has moved 0.7 Å off the site of the B that it replaces, so it isn't a plain substitution.", "r²SCAN": 7.96}, {"member": "a charge of 0", "note": "In r²SCAN the guest has moved 0.8 Å off the site of the B that it replaces, so it isn't a plain substitution.", "r²SCAN": 6.91, "HSE06": 6.67, "PBEsol": 7.17}]}, {"quantity": "the fall in the conductivity, as a mean over directions, at 300 K with 1e20 defects per cm³, in per cent", "methods_and_checks": ["Each value is from VASP's force constants in that method, our T-matrix for one defect, and phono3py's Boltzmann equation, with our own sum over the three lowest branches. HSE06 and PBEsol take part of their force constants from r²SCAN, so the three aren't independent. Scattering by free carriers is left out, and for dopants that give them the measured added resistivity is typically four times r²SCAN's. For other impurities r²SCAN's is typically off by a factor of 1.6, either way. Both missed our pass mark of 1.5. Defects nearly always lower the conductivity, so the tally of signs says little here."], "members": [{"member": "a charge of +2", "note": "It's rough in r²SCAN, for a reason that its own record gives. In r²SCAN the guest has moved 0.7 Å off the site of the B that it replaces, so it isn't a plain substitution.", "r²SCAN": 78.2}, {"member": "a charge of 0", "note": "In r²SCAN the guest has moved 0.8 Å off the site of the B that it replaces, so it isn't a plain substitution.", "r²SCAN": 75.7, "HSE06": 77.4, "PBEsol": 77.3}]}, {"quantity": "the guest's mean stiffness against being moved alone, as a change in per cent from that of the atom that it replaces", "methods_and_checks": ["Each value is from VASP's force constants in that method, our T-matrix for one defect, and phono3py's Boltzmann equation, with our own sum over the three lowest branches. HSE06 and PBEsol take part of their force constants from r²SCAN, so the three aren't independent. Scattering by free carriers is left out, and for dopants that give them the measured added resistivity is typically four times r²SCAN's. For other impurities r²SCAN's is typically off by a factor of 1.6, either way. Both missed our pass mark of 1.5."], "members": [{"member": "a charge of +2", "note": "It's rough in r²SCAN, for a reason that its own record gives. In r²SCAN the guest has moved 0.7 Å off the site of the B that it replaces, so it isn't a plain substitution.", "r²SCAN": -17.0}, {"member": "a charge of 0", "note": "In r²SCAN the guest has moved 0.8 Å off the site of the B that it replaces, so it isn't a plain substitution.", "r²SCAN": 2.0, "HSE06": -2.0, "PBEsol": -1.0}]}]}